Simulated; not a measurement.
{"formula": "Ca2Cu4Ga3Ge", "space_group": "P-4m2", "property": "relaxed structure and formation energy", "method": {"name": "r²SCAN", "program": "dft", "known_error": "On alloys and other crystals with few anions or none in our tests, it missed measured formation enthalpies by 0.05 eV per atom and volumes by 1.5% on average. Its competing phases and elements may have used any of our builds. Put on one zero, their energies agreed within 0.13 meV per atom in nine of ten, but about one magnetic run in fifty ended in another state."}, "notes": ["A learned potential took the relaxation's first steps, and DFT finished it. No distortion of lower symmetry was looked for, except any that an order of spins or orbitals brings, so the crystal may be unstable against one.", "The hull is built from a list of measured and predicted phases of these elements, in the same method. Most of those were relaxed by a learned potential and then loosely by DFT, which in a few left the potential's cell as it was.", "In our tests the cohesive energies of 22 transition metals missed by 0.4 eV per atom on average, and a compound carries its elements' errors in proportion.", "The states at the Fermi level are averaged over about 0.1 eV.", "A label such as Cu1 counts that element's sites, in the structure's order.", "The formation energy is relative to fcc Ca, fcc Cu, α-Ga and diamond Ge.", "Our list of phases has no other structure of this formula, so none was compared."], "structure": {"cell": {"a": 4.166, "c": 10.037}, "sites": [["Ca", "2g", 0, 0.5, 0.2492], ["Cu", "1a", 0, 0, 0], ["Cu", "1b", 0.5, 0.5, 0], ["Cu", "2g", 0, 0.5, 0.6342], ["Ga", "1c", 0.5, 0.5, 0.5], ["Ga", "2g", 0, 0.5, 0.8768], ["Ge", "1d", 0, 0, 0.5]], "relaxed_in": "r²SCAN", "before_relaxation": {"source": "a calculated one from the Alexandria database", "space_group": "P-4m2", "cell": {"a": 4.172, "c": 10.333}, "sites": [["Ca", "2g", 0, 0.5, 0.248], ["Cu", "1a", 0, 0, 0], ["Cu", "1b", 0.5, 0.5, 0], ["Cu", "2g", 0, 0.5, 0.6355], ["Ga", "1c", 0.5, 0.5, 0.5], ["Ga", "2g", 0, 0.5, 0.8728], ["Ge", "1d", 0, 0, 0.5]]}}, "values": {"formation_energy_eV_per_atom": -0.334, "energy_above_hull_meV_per_atom": 52, "cohesive_energy_eV_per_atom": 3.55, "band_gap_eV": 0.0, "states_at_fermi_level_per_eV_per_atom": 0.36, "unenhanced_sommerfeld_coefficient_mJ_per_K2_per_mol_of_atoms": 0.84, "density_g_per_cm3": 5.87, "volume_Å3_per_atom": 17.42, "magnetic_order": "none", "dimensions_of_bonding": 3, "is_polar": false, "nearest_neighbours_Å": {"Cu–Ga": 2.42, "Cu–Ge": 2.48, "Ca–Cu": 3.17}, "neighbours": {"Ca": "8 Cu (4 at 3.17 and 4 at 3.25 Å), 6 Ga (4 at 3.21 and 2 at 3.27 Å) and 2 Ge at 3.27 Å", "Cu1 and Cu2": "4 Ga at 2.42 Å, 4 Cu at 2.95 Å and 4 Ca at 3.25 Å [distorted cuboctahedron]", "Cu3": "3 Ga (1 at 2.44 and 2 at 2.48 Å), 2 Ge at 2.48 Å and 4 Ca at 3.17 Å", "Ga1": "4 Cu at 2.48 Å, 4 Ge at 2.95 Å and 4 Ca at 3.27 Å [distorted cuboctahedron]", "Ga2": "5 Cu (4 at 2.42 and 1 at 2.44 Å) and 4 Ca at 3.21 Å", "Ge": "4 Cu at 2.48 Å, 4 Ga at 2.95 Å and 4 Ca at 3.27 Å [distorted cuboctahedron]"}, "shortest_distances_of_other_pairs_Å": {"Ga–Ga": 3.85}, "lowest_mixture_of_other_formulas": [{"formula": "CaCu9Ga4", "space_group": "I4/mcm", "share_of_atoms": 0.6, "formation_energy_eV_per_atom": -0.201, "structure_is_from": "Alexandria"}, {"formula": "Ca3Ga2Ge2", "space_group": "Immm", "share_of_atoms": 0.3, "formation_energy_eV_per_atom": -0.706, "structure_is_by_analogy": true}, {"formula": "CaGa2", "space_group": "P6_3/mmc", "share_of_atoms": 0.064, "formation_energy_eV_per_atom": -0.601, "structure_is_from": "the Materials Project"}, {"formula": "CaCu2Ge2", "space_group": "I4/mmm", "share_of_atoms": 0.036, "formation_energy_eV_per_atom": -0.414, "structure_is_from": "the Materials Project"}], "energy_above_that_mixture_meV_per_atom": 52}, "notes_on_the_results": {"notes": ["No lower state came from starting with parallel spins."]}, "run_times": {"relaxation_and_ground_state": ["The learned potential PET-MAD, first guess at the structure, which DFT may not use (10 atoms): 13 s on 4 vCPUs (AMD EPYC).", "r²SCAN single point, 5 runs (10 atoms): from 14 s to 28 s (both of those: 196 k-points, spin-polarised, light settings) on 4 vCPUs (AMD EPYC), summing to 1.7 min.", "r²SCAN relaxation (10 atoms, 256 k-points, 5 steps): 14 s on 16 vCPUs (AMD EPYC).", "r²SCAN single point with band energies (10 atoms, 256 k-points, bands at 126 k-points): 15 s on 16 vCPUs (AMD EPYC).", "Together these used 15 vCPU-minutes."]}}